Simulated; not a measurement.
{"material": "amorphous Ti₅₁Mg₄₉ oxide", "nominal_atomic_percent": {"Mg": 19.52, "O": 60.16, "Ti": 20.32}, "how_its_cells_were_made": "The learned potential PET-MAD-S 1.6 cooled 6 melts of about 98 atoms (starting temperature 2900 to 3200 K) at 65 to 70 K/ps, with its pressure corrected to DFT's, to 45% of their starting temperature, and then to 300 K in a few ps. VASP, in r²SCAN+rVV10 without spin, then relaxed each glass's atoms and volume at 0 K. Springs kept the hot anions from pairing. So fast a quench leaves more disorder than a real glass has, and the composition may really crystallise or unmix.", "cell": "Number 6 of 6. One cell's values scatter about the glass's.", "atoms_in_the_cell": {"Mg": 19, "O": 59, "Ti": 20}, "structure": {"method": "A learned potential's quench, last relaxed in r²SCAN+rVV10 by our DFT code.", "cubic_cell_side_angstrom": 10.249, "positions_angstrom": {"Mg": [[5.4, 6.7, 3.89], [10.06, 8.2, 3.55], [2.63, 8.16, 4.56], [1.74, 0.87, 3.29], [0.02, 7.62, 6.62], [7.03, 9.42, 3.55], [9.17, 10.07, 1.26], [0.08, 6.53, 10.22], [5.2, 0.87, 8.5], [8.39, 1.82, 8.88], [4.1, 5.89, 6.78], [5.02, 6.95, 9.6], [0.22, 0.51, 5.72], [3.53, 1.85, 1.03], [0.54, 3.37, 2.74], [7.53, 9.04, 9.07], [0.61, 5.29, 4.81], [4.84, 1.38, 4.15], [2.59, 6.09, 2.24]], "O": [[2.05, 3.2, 8.77], [1.63, 2.38, 1.35], [1.32, 4.9, 0.08], [9.36, 8.85, 9.88], [4.34, 5.27, 3.16], [1.68, 9.48, 9.9], [1.47, 1.55, 6.73], [0.0, 1.81, 4.04], [7.64, 0.52, 0.0], [6.52, 2.32, 8.59], [3.29, 6.45, 8.58], [3.82, 5.65, 0.77], [5.3, 3.08, 5.17], [9.44, 3.53, 8.73], [4.24, 4.26, 7.91], [6.08, 5.28, 9.95], [5.71, 0.37, 2.64], [3.19, 8.02, 2.69], [6.76, 8.27, 5.38], [5.73, 7.02, 7.56], [8.31, 8.01, 7.44], [9.16, 5.88, 6.35], [0.58, 9.72, 2.37], [1.07, 7.23, 1.53], [2.94, 2.09, 4.33], [3.1, 4.49, 5.77], [3.7, 9.11, 7.63], [9.38, 9.16, 5.24], [7.45, 3.36, 3.62], [6.48, 8.06, 0.1], [5.01, 0.63, 0.26], [4.32, 3.4, 10.2], [8.41, 2.9, 5.92], [6.66, 5.64, 2.3], [4.51, 2.91, 2.46], [3.14, 0.12, 2.01], [9.04, 0.39, 7.51], [1.9, 9.94, 4.92], [3.82, 1.62, 7.26], [7.07, 4.68, 7.3], [0.74, 4.0, 6.38], [1.26, 9.33, 7.36], [6.79, 3.21, 1.14], [8.66, 6.05, 0.88], [9.5, 3.39, 1.19], [7.35, 0.62, 4.99], [10.2, 1.24, 9.77], [9.49, 4.89, 3.34], [5.8, 8.09, 2.59], [6.59, 5.72, 5.09], [6.35, 9.77, 7.56], [4.47, 10.04, 5.37], [8.13, 0.99, 2.46], [4.16, 7.32, 5.44], [0.97, 7.19, 4.84], [0.84, 7.23, 8.51], [3.72, 8.34, 0.16], [8.39, 8.41, 2.44], [1.88, 4.59, 3.38]], "Ti": [[6.81, 3.91, 5.37], [5.17, 4.42, 1.53], [2.4, 8.16, 8.72], [7.94, 9.62, 6.33], [2.8, 0.22, 6.49], [8.41, 1.86, 4.06], [2.55, 3.05, 7.0], [0.61, 3.06, 10.19], [8.3, 4.55, 2.05], [3.45, 3.84, 4.07], [6.58, 1.38, 1.21], [5.86, 3.98, 8.74], [3.05, 4.74, 9.55], [0.14, 9.93, 8.86], [4.62, 9.25, 1.59], [1.91, 8.83, 1.46], [7.32, 7.24, 1.48], [5.15, 8.68, 6.38], [9.34, 4.11, 7.02], [7.3, 6.56, 6.65]]}}, "density": {"method": "The volume that VASP's r²SCAN+rVV10 gave after the learned potential's quench.", "known_error": "It was 4% from the measured density (root mean square) in 45 oxide glasses and dense films.", "g_per_cm3": 3.65}, "thermal_conductivity": {"method": "Calculated by the harmonic theory of Allen and Feldman, in r²SCAN+rVV10 without spin, by our plane-wave PAW DFT code. That relaxed the cell's atoms again at its volume, to 0.003 eV/Å, and found its force constants by perturbation theory, at 500 eV and Γ. They were interpolated to 4×4×4 wavevectors, with the long-ranged forces of the Born charges. A mode's diffusivity sums its couplings to the others by the heat flux, and we gave that sum's delta function a Gaussian's standard deviation of 1.3 meV, which is four spacings of the lower half of the modes. The modes have Bose–Einstein statistics, and the structure is frozen at every temperature. Anharmonicity, the long free paths of sound waves, any electrons' heat and a film's interfaces are left out.", "known_error": "It usually reads low, and it failed its check on films. For about 55 bulk oxide glasses at room temperature, it gave a median 0.8 of the measured value, and 0.65 to 1.1 for eight in ten. About a quarter of those were measured as diffusivities, which we multiplied by our own heat capacities. For 19 oxide and nitride films the median was 0.8 too, but that range was 0.5 to 1.6, and it predicted the changes between one laboratory's films no better than assuming none. In–Zn and In–Ga–Zn oxides read 0.45 to 0.75, and no oxide of Hf or Zr could be checked. Other temperatures are nearly unchecked, and the cold values can be much lower still, as Si₃N₄'s was at 100 K.", "at_300_k_w_per_m_k": 1.38, "along_x_y_and_z_at_300_k_w_per_m_k": [1.55, 1.35, 1.24], "by_temperature_w_per_m_k": {"100 K": 0.597, "150 K": 0.901, "200 K": 1.12, "250 K": 1.27, "300 K": 1.38, "400 K": 1.51, "500 K": 1.59, "600 K": 1.63}}, "dielectric_response": {"method": "Perturbation theory in r²SCAN+rVV10 by our DFT code, on a shifted 2×2×2 mesh, with the ions' part from the harmonic modes at Γ. One soft mode can dominate that part in a cell.", "known_error": "These weren't themselves checked against measurements. In 356 oxide cells both constants were a median 2% above those of a method in VASP, whose static constant erred by about 25% against measured oxides. That one was 1.6 to 1.8 times too high for five of nine films with much La or Zr, and only 0.4 to 0.6 of the four highest measured constants, those of Nb₂O₅, SrTa₂O₆, LaLuO₃ and a bismuth borate.", "electronic_dielectric_constant": 4.33, "static_dielectric_constant": 20.7, "mean_born_charges_e": {"Mg": 2.2, "O": -2.28, "Ti": 4.62}}, "run_times": ["r²SCAN+rVV10 relaxation, perturbation theory with a field and Allen–Feldman sums in our DFT code (98 atoms): 446 s on 16 vCPUs (AMD EPYC)."]}